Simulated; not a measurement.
{"material": "amorphous Hf₀.₆Si₀.₄O₂ on GaSb", "family": "amorphous insulators on silicon, germanium and other cubic channels", "design": {"channel": "GaSb", "host": "Hf", "guest": "Si", "share": 0.4, "nitrogen": 0}, "what": "one periodic stack of amorphous Hf₀.₆Si₀.₄O₂ and GaSb(001), with two interfaces", "formula": "Ga48Hf32O118Sb40Si21", "method": "A stack is periodic, with two abrupt interfaces on GaSb(001), and has no native oxide, interlayer, hydrogen or fixed charge. Both of the channel's faces end in Ga. The insulator has just enough extra anions to take the electrons of the faces' cut bonds. The insulator was melted and quenched between the faces by the learned potential PET-MAD, with every mass set to 25 u, under restraints that keep the channel whole, its back bonds free of anions, the anions apart and the film unpolarised. Then r²SCAN relaxed it for up to about eight steps at one k-point, with the channel's inner planes held, and lined up the two sides by the potentials at their atoms. The insulator's edges are medians over 6 cells of the glass alone, which PET-MAD quenched and r²SCAN relaxed. They are from PBE0 with 1/ε∞ of exact exchange, in one snapshot of PET-MAD's zero-point and 300 K vibrations. The channel's edges are HSE06's at r²SCAN's lattice, with the valence edge raised as spin–orbit coupling raises r²SCAN's. The code is our DFT code, but for the channel's lattice and spin–orbit shift and the glass's ε∞, which are VASP's.", "check_against_measurements": {"summary": "This method failed its check, against internal photoemission from one group on 12 channels and photoemission from seven groups on silicon. Between channels, a change in the insulator's conduction edge over the channel's valence edge was 0.68 eV off (root mean square), where 0.5 was allowed and predicting no change gives 0.70. A change of insulator was 0.69 eV off for electrons, against 0.64, and 0.87 for holes, against 0.92. Without silica, both were about twice as far off as predicting no change. Against internal photoemission, the conduction edges of insulators other than silica lay 0.5 eV too low on silicon, on average, and 0.5 eV too high on germanium. Barriers for holes were 0.7 eV too high on average, and Al₂O₃'s and HfO₂'s on silicon 0.9 to 2.3 eV too high. Nine of the alloy channels weren't compared, SiGe among them. The channel's gap, which the barrier for electrons subtracts, is unchecked, as are the density, the permittivity and the bonds.", "properties": {}}, "caveats": ["The potential feels no long-range field, and it sets where the ions near the interface end up, and so the interface's dipole. Melting eight pairs again in r²SCAN moved their mean barriers by up to 0.7 eV, and the standard errors leave that out.", "A stack has a gap if r²SCAN gives it over 0.3 eV at its one k-point. The others are averaged in, and the mean is unsound if they are the majority.", "By our own rule, a cell is partly crystallised if its cations' strongest Bragg peak is over half a perfect crystal's. Glassy ones have 0.15 to 0.4 of it, and some lie between.", "The hybrid's gaps of these glasses can miss those of real films by about 2 eV either way. Silica's is 9.9 eV against a measured 8.9 (Afanas'ev and Stesmans, 2000)."], "this_stack": {"electron_barrier_ev": 3.656, "hole_barrier_ev": 3.194, "r2scan_gap_at_one_k_point_ev": 1.201}, "mean_of_all_stacks": {"electron_barrier_ev": 2.947, "hole_barrier_ev": 3.909, "percent_with_a_gap": 100.0}, "partly_crystallised": false, "strongest_bragg_peak_of_the_cations": 0.134, "mean_atom_of_the_channel_faces": {"bonds_to_insulator_anions": 1.75, "bonds_to_insulator_cations": 0.125, "bonds_along_the_face": 0.0, "share_with_under_four_bonds": 0.312}, "largest_force_left_ev_angstrom": 0.07, "quench_ps": 13.8, "structure_from_learned_potential": {"lattice_angstrom": [[12.272, 0.0, 0.0], [0.0, 12.272, 0.0], [0.0, 0.0, 33.282]], "sites_fractional": [["Ga", 0.9748, 0.9841, 0.4617], ["Ga", 0.2803, 0.2019, 0.4863], ["Ga", 0.9927, 0.4811, 0.4508], ["Ga", 0.2749, 0.7542, 0.4662], ["Ga", 0.4573, 0.9611, 0.4619], ["Ga", 0.7311, 0.2288, 0.4582], ["Ga", 0.4992, 0.495, 0.4528], ["Ga", 0.7664, 0.7696, 0.4603], ["Sb", 0.1448, 0.3625, 0.4191], ["Sb", 0.3675, 0.1218, 0.4186], ["Sb", 0.1248, 0.8671, 0.4209], ["Sb", 0.3751, 0.629, 0.4128], ["Sb", 0.6286, 0.3712, 0.4117], ["Sb", 0.8783, 0.1269, 0.4142], ["Sb", 0.6186, 0.8749, 0.4175], ["Sb", 0.8741, 0.6294, 0.4142], ["Ga", 0.0074, 0.2565, 0.3701], ["Ga", 0.2407, 0.9961, 0.3713], ["Ga", 0.0036, 0.7519, 0.3693], ["Ga", 0.2441, 0.4963, 0.3693], ["Ga", 0.4961, 0.2476, 0.3692], ["Ga", 0.7497, 0.0015, 0.3701], ["Ga", 0.503, 0.7504, 0.3683], ["Ga", 0.7505, 0.5017, 0.3679], ["Sb", 0.125, 0.125, 0.3226], ["Sb", 0.375, 0.375, 0.3226], ["Sb", 0.125, 0.625, 0.3226], ["Sb", 0.375, 0.875, 0.3226], ["Sb", 0.625, 0.125, 0.3226], ["Sb", 0.875, 0.375, 0.3226], ["Sb", 0.625, 0.625, 0.3226], ["Sb", 0.875, 0.875, 0.3226], ["Ga", 0.0, 0.0, 0.2765], ["Ga", 0.25, 0.25, 0.2765], ["Ga", 0.0, 0.5, 0.2765], ["Ga", 0.25, 0.75, 0.2765], ["Ga", 0.5, 0.0, 0.2765], ["Ga", 0.75, 0.25, 0.2765], ["Ga", 0.5, 0.5, 0.2765], ["Ga", 0.75, 0.75, 0.2765], ["Sb", 0.125, 0.375, 0.2305], ["Sb", 0.375, 0.125, 0.2305], ["Sb", 0.125, 0.875, 0.2305], ["Sb", 0.375, 0.625, 0.2305], ["Sb", 0.625, 0.375, 0.2305], ["Sb", 0.875, 0.125, 0.2305], ["Sb", 0.625, 0.875, 0.2305], ["Sb", 0.875, 0.625, 0.2305], ["Ga", 0.0, 0.25, 0.1844], ["Ga", 0.25, 0.0, 0.1844], ["Ga", 0.0, 0.75, 0.1844], ["Ga", 0.25, 0.5, 0.1844], ["Ga", 0.5, 0.25, 0.1844], ["Ga", 0.75, 0.0, 0.1844], ["Ga", 0.5, 0.75, 0.1844], ["Ga", 0.75, 0.5, 0.1844], ["Sb", 0.125, 0.125, 0.1383], ["Sb", 0.375, 0.375, 0.1383], ["Sb", 0.125, 0.625, 0.1383], ["Sb", 0.375, 0.875, 0.1383], ["Sb", 0.625, 0.125, 0.1383], ["Sb", 0.875, 0.375, 0.1383], ["Sb", 0.625, 0.625, 0.1383], ["Sb", 0.875, 0.875, 0.1383], ["Ga", 0.0024, 0.0002, 0.0943], ["Ga", 0.252, 0.2461, 0.0913], ["Ga", 0.9942, 0.5053, 0.0915], ["Ga", 0.2549, 0.7466, 0.0956], ["Ga", 0.4981, 0.9996, 0.0916], ["Ga", 0.7443, 0.2591, 0.0906], ["Ga", 0.5073, 0.4931, 0.0911], ["Ga", 0.7552, 0.7479, 0.0911], ["Sb", 0.1212, 0.3756, 0.046], ["Sb", 0.377, 0.124, 0.0424], ["Sb", 0.1301, 0.8716, 0.0529], ["Sb", 0.3901, 0.6366, 0.0502], ["Sb", 0.6327, 0.3861, 0.0383], ["Sb", 0.879, 0.1284, 0.0499], ["Sb", 0.6307, 0.8789, 0.0481], ["Sb", 0.879, 0.6296, 0.0413], ["Ga", 0.9636, 0.2785, 0.0045], ["Ga", 0.241, 0.9912, 0.0028], ["Ga", 0.9964, 0.7797, 0.0023], ["Ga", 0.251, 0.5171, 0.0137], ["Ga", 0.5304, 0.2275, 0.9989], ["Ga", 0.7415, 0.0217, 0.0052], ["Ga", 0.5325, 0.7404, 0.0004], ["Ga", 0.73, 0.5524, 0.9891], ["O", 0.0932, 0.1993, 0.6593], ["O", 0.142, 0.2191, 0.8386], ["O", 0.4811, 0.4635, 0.5035], ["O", 0.9795, 0.9507, 0.9246], ["O", 0.3683, 0.8797, 0.8979], ["O", 0.7262, 0.0986, 0.693], ["O", 0.8537, 0.4022, 0.7558], ["O", 0.5045, 0.7309, 0.7285], ["O", 0.1916, 0.4749, 0.7339], ["Hf", 0.33, 0.9434, 0.5467], ["Hf", 0.0853, 0.8455, 0.664], ["O", 0.0276, 0.3497, 0.8026], ["O", 0.2714, 0.5319, 0.9599], ["O", 0.7484, 0.1372, 0.8839], ["Hf", 0.5141, 0.6147, 0.8631], ["Si", 0.5884, 0.4008, 0.6214], ["O", 0.6662, 0.1404, 0.7679], ["O", 0.33, 0.2894, 0.5269], ["Si", 0.8639, 0.8364, 0.5273], ["Hf", 0.63, 0.1072, 0.9255], ["Hf", 0.5254, 0.5875, 0.694], ["O", 0.3438, 0.3695, 0.7805], ["Hf", 0.1616, 0.3318, 0.5604], ["O", 0.4845, 0.9075, 0.6748], ["O", 0.9376, 0.9074, 0.6724], ["Hf", 0.3581, 0.1467, 0.7263], ["Hf", 0.3513, 0.433, 0.8346], ["Si", 0.2373, 0.61, 0.5488], ["O", 0.3959, 0.5848, 0.8187], ["O", 0.8615, 0.8915, 0.4811], ["O", 0.595, 0.4658, 0.5787], ["Hf", 0.0385, 0.6659, 0.841], ["Si", 0.5614, 0.8139, 0.6944], ["O", 0.2191, 0.479, 0.5504], ["Si", 0.963, 0.5936, 0.6687], ["Hf", 0.734, 0.0527, 0.5958], ["Hf", 0.573, 0.1071, 0.8194], ["Hf", 0.0292, 0.4588, 0.7551], ["O", 0.8364, 0.9071, 0.5667], ["Hf", 0.1582, 0.4993, 0.9083], ["O", 0.5963, 0.9511, 0.83], ["O", 0.3298, 0.31, 0.7085], ["O", 0.7972, 0.5454, 0.9395], ["Si", 0.1011, 0.8963, 0.9312], ["Hf", 0.854, 0.8082, 0.6214], ["O", 0.0419, 0.5772, 0.7936], ["O", 0.3306, 0.0569, 0.5901], ["Hf", 0.4791, 0.3032, 0.9007], ["O", 0.519, 0.1597, 0.7094], ["O", 0.891, 0.1845, 0.7943], ["O", 0.7081, 0.3754, 0.6398], ["O", 0.1807, 0.9845, 0.9545], ["O", 0.6759, 0.5314, 0.7044], ["O", 0.426, 0.8777, 0.5927], ["O", 0.555, 0.2262, 0.53], ["O", 0.1881, 0.8676, 0.5548], ["Si", 0.6149, 0.8253, 0.8428], ["O", 0.771, 0.742, 0.5158], ["Si", 0.6458, 0.1709, 0.7197], ["Hf", 0.7991, 0.9567, 0.7017], ["Si", 0.4825, 0.8616, 0.9199], ["O", 0.4668, 0.4141, 0.9511], ["Hf", 0.7743, 0.2758, 0.781], ["Si", 0.3853, 0.5031, 0.9341], ["O", 0.4765, 0.026, 0.5132], ["O", 0.4544, 0.811, 0.963], ["O", 0.9165, 0.6019, 0.8731], ["Si", 0.2734, 0.8847, 0.8643], ["O", 0.7381, 0.7858, 0.8477], ["O", 0.9004, 0.2932, 0.6725], ["Hf", 0.3784, 0.7349, 0.7835], ["O", 0.2684, 0.4725, 0.6566], ["O", 0.0483, 0.3768, 0.8866], ["O", 0.8169, 0.1886, 0.5995], ["Hf", 0.2895, 0.1497, 0.8223], ["O", 0.1537, 0.6339, 0.8803], ["O", 0.1187, 0.1383, 0.5734], ["O", 0.8939, 0.3243, 0.962], ["Hf", 0.7957, 0.4285, 0.6974], ["O", 0.3528, 0.1567, 0.6581], ["O", 0.2887, 0.0127, 0.7049], ["O", 0.9019, 0.4939, 0.6439], ["O", 0.0704, 0.0373, 0.7974], ["O", 0.2372, 0.6525, 0.5025], ["O", 0.4341, 0.1238, 0.7876], ["O", 0.7537, 0.9294, 0.6375], ["O", 0.7322, 0.5238, 0.5031], ["Si", 0.8144, 0.4237, 0.515], ["Hf", 0.9076, 0.436, 0.9198], ["O", 0.5279, 0.149, 0.874], ["Si", 0.1173, 0.1084, 0.5264], ["O", 0.938, 0.4435, 0.4981], ["O", 0.3917, 0.6489, 0.6582], ["O", 0.1568, 0.8708, 0.8879], ["Hf", 0.8742, 0.34, 0.6098], ["O", 0.673, 0.8618, 0.7118], ["Hf", 0.3565, 0.3462, 0.6484], ["O", 0.4902, 0.3125, 0.6065], ["O", 0.6646, 0.5833, 0.8715], ["O", 0.9405, 0.5365, 0.7126], ["O", 0.894, 0.7037, 0.6652], ["Hf", 0.7021, 0.5975, 0.5576], ["O", 0.8327, 0.3489, 0.875], ["O", 0.0223, 0.813, 0.6066], ["Si", 0.7325, 0.2665, 0.8751], ["O", 0.6479, 0.1336, 0.9879], ["O", 0.275, 0.6697, 0.7463], ["O", 0.3364, 0.8759, 0.7575], ["O", 0.6282, 0.1219, 0.4682], ["O", 0.6432, 0.2974, 0.9099], ["O", 0.3997, 0.5109, 0.7229], ["O", 0.2816, 0.0066, 0.8454], ["O", 0.1296, 0.6645, 0.5697], ["Hf", 0.0456, 0.1836, 0.7756], ["O", 0.2301, 0.1687, 0.7655], ["O", 0.5734, 0.6848, 0.5698], ["O", 0.7729, 0.0049, 0.9501], ["O", 0.5587, 0.7865, 0.8884], ["O", 0.2918, 0.7907, 0.831], ["Hf", 0.7818, 0.6761, 0.8912], ["O", 0.0179, 0.0392, 0.51], ["O", 0.2466, 0.8006, 0.6828], ["O", 0.5068, 0.4532, 0.6553], ["O", 0.3147, 0.431, 0.9006], ["O", 0.3644, 0.2685, 0.8543], ["O", 0.0186, 0.3459, 0.5842], ["O", 0.4831, 0.1965, 0.9477], ["Si", 0.0034, 0.2268, 0.6926], ["Si", 0.0856, 0.7868, 0.5643], ["Si", 0.587, 0.1056, 0.5143], ["O", 0.188, 0.4405, 0.8418], ["O", 0.98, 0.1227, 0.7217], ["O", 0.4979, 0.4414, 0.8636], ["O", 0.132, 0.2328, 0.5065], ["Hf", 0.0102, 0.9099, 0.7742], ["Hf", 0.4468, 0.0224, 0.6345], ["O", 0.2535, 0.2881, 0.6066], ["O", 0.3437, 0.6507, 0.5734], ["O", 0.4301, 0.6127, 0.9145], ["O", 0.0551, 0.306, 0.7278], ["Si", 0.2566, 0.8907, 0.7202], ["O", 0.8646, 0.9318, 0.7546], ["O", 0.091, 0.6422, 0.6689], ["O", 0.5353, 0.7427, 0.8172], ["O", 0.8931, 0.8879, 0.994], ["O", 0.8206, 0.7993, 0.9272], ["O", 0.6993, 0.295, 0.7229], ["Si", 0.3121, 0.4188, 0.7376], ["O", 0.1202, 0.8859, 0.7283], ["O", 0.0824, 0.7851, 0.9572], ["O", 0.039, 0.5043, 0.9467], ["O", 0.5821, 0.7223, 0.6577], ["O", 0.8118, 0.4375, 0.5643], ["Si", 0.8667, 0.9097, 0.9461], ["O", 0.6743, 0.2681, 0.8295], ["O", 0.8018, 0.6818, 0.5908], ["O", 0.3614, 0.8639, 0.4892], ["O", 0.9888, 0.7909, 0.5306], ["Si", 0.0989, 0.3427, 0.8432], ["Hf", 0.2002, 0.1201, 0.6267], ["Hf", 0.4729, 0.3509, 0.5448], ["O", 0.5548, 0.969, 0.9249], ["O", 0.7746, 0.304, 0.5018], ["Hf", 0.4572, 0.7207, 0.6072], ["O", 0.582, 0.0764, 0.6152], ["O", 0.2388, 0.0611, 0.5121], ["O", 0.6798, 0.0479, 0.5401], ["Hf", 0.254, 0.6158, 0.6901], ["O", 0.6198, 0.6417, 0.9782], ["O", 0.0087, 0.8066, 0.8182], ["O", 0.1525, 0.971, 0.6401]]}, "structure_after_r2scan": {"lattice_angstrom": [[12.272, 0.0, 0.0], [0.0, 12.272, 0.0], [0.0, 0.0, 33.282]], "sites_fractional": [["Ga", 0.9752, 0.9788, 0.4597], ["Ga", 0.2818, 0.1945, 0.4844], ["Ga", 0.9963, 0.4788, 0.4504], ["Ga", 0.2763, 0.7489, 0.4648], ["Ga", 0.4582, 0.9547, 0.4611], ["Ga", 0.7323, 0.2228, 0.4575], ["Ga", 0.5029, 0.4911, 0.4525], ["Ga", 0.7675, 0.7643, 0.4581], ["Sb", 0.1488, 0.3619, 0.4187], ["Sb", 0.3709, 0.115, 0.4179], ["Sb", 0.1257, 0.8635, 0.4206], ["Sb", 0.3791, 0.6258, 0.4122], ["Sb", 0.6302, 0.3667, 0.4115], ["Sb", 0.8804, 0.125, 0.4137], ["Sb", 0.6196, 0.8722, 0.4172], ["Sb", 0.8774, 0.6258, 0.4133], ["Ga", 0.0085, 0.257, 0.3701], ["Ga", 0.24, 0.9947, 0.3711], ["Ga", 0.0043, 0.7516, 0.3686], ["Ga", 0.2451, 0.4967, 0.3688], ["Ga", 0.4954, 0.2461, 0.369], ["Ga", 0.7496, 0.0014, 0.37], ["Ga", 0.5037, 0.7501, 0.3676], ["Ga", 0.7498, 0.5002, 0.3676], ["Sb", 0.125, 0.125, 0.3226], ["Sb", 0.375, 0.375, 0.3226], ["Sb", 0.125, 0.625, 0.3226], ["Sb", 0.375, 0.875, 0.3226], ["Sb", 0.625, 0.125, 0.3226], ["Sb", 0.875, 0.375, 0.3226], ["Sb", 0.625, 0.625, 0.3226], ["Sb", 0.875, 0.875, 0.3226], ["Ga", 0.0, 0.0, 0.2765], ["Ga", 0.25, 0.25, 0.2765], ["Ga", 0.0, 0.5, 0.2765], ["Ga", 0.25, 0.75, 0.2765], ["Ga", 0.5, 0.0, 0.2765], ["Ga", 0.75, 0.25, 0.2765], ["Ga", 0.5, 0.5, 0.2765], ["Ga", 0.75, 0.75, 0.2765], ["Sb", 0.125, 0.375, 0.2305], ["Sb", 0.375, 0.125, 0.2305], ["Sb", 0.125, 0.875, 0.2305], ["Sb", 0.375, 0.625, 0.2305], ["Sb", 0.625, 0.375, 0.2305], ["Sb", 0.875, 0.125, 0.2305], ["Sb", 0.625, 0.875, 0.2305], ["Sb", 0.875, 0.625, 0.2305], ["Ga", 0.0, 0.25, 0.1844], ["Ga", 0.25, 0.0, 0.1844], ["Ga", 0.0, 0.75, 0.1844], ["Ga", 0.25, 0.5, 0.1844], ["Ga", 0.5, 0.25, 0.1844], ["Ga", 0.75, 0.0, 0.1844], ["Ga", 0.5, 0.75, 0.1844], ["Ga", 0.75, 0.5, 0.1844], ["Sb", 0.125, 0.125, 0.1383], ["Sb", 0.375, 0.375, 0.1383], ["Sb", 0.125, 0.625, 0.1383], ["Sb", 0.375, 0.875, 0.1383], ["Sb", 0.625, 0.125, 0.1383], ["Sb", 0.875, 0.375, 0.1383], ["Sb", 0.625, 0.625, 0.1383], ["Sb", 0.875, 0.875, 0.1383], ["Ga", 0.0039, 0.9986, 0.0945], ["Ga", 0.2518, 0.2455, 0.091], ["Ga", 0.9934, 0.5047, 0.0912], ["Ga", 0.2568, 0.7452, 0.0953], ["Ga", 0.4973, 0.9988, 0.091], ["Ga", 0.7444, 0.2595, 0.09], ["Ga", 0.5076, 0.4915, 0.0907], ["Ga", 0.755, 0.7482, 0.0904], ["Sb", 0.1185, 0.3731, 0.0452], ["Sb", 0.3721, 0.121, 0.0411], ["Sb", 0.1277, 0.8667, 0.0526], ["Sb", 0.3899, 0.634, 0.0489], ["Sb", 0.6297, 0.3824, 0.0368], ["Sb", 0.8754, 0.1222, 0.05], ["Sb", 0.6276, 0.8762, 0.0467], ["Sb", 0.8764, 0.6264, 0.0404], ["Ga", 0.9613, 0.2713, 0.0056], ["Ga", 0.2341, 0.9871, 0.0019], ["Ga", 0.9941, 0.7758, 0.0015], ["Ga", 0.2468, 0.516, 0.0132], ["Ga", 0.5237, 0.2238, 0.9973], ["Ga", 0.7365, 0.0211, 0.0045], ["Ga", 0.5282, 0.7371, 0.9984], ["Ga", 0.7247, 0.5477, 0.9888], ["O", 0.0939, 0.1946, 0.6581], ["O", 0.1361, 0.2179, 0.8353], ["O", 0.481, 0.4594, 0.5031], ["O", 0.9719, 0.9404, 0.9226], ["O", 0.36, 0.8889, 0.8986], ["O", 0.7238, 0.0866, 0.6918], ["O", 0.8472, 0.3952, 0.7534], ["O", 0.5018, 0.7205, 0.7275], ["O", 0.1859, 0.4684, 0.7318], ["Hf", 0.3311, 0.9363, 0.5457], ["Hf", 0.0849, 0.8416, 0.6611], ["O", 0.0156, 0.3463, 0.8016], ["O", 0.2609, 0.5261, 0.9591], ["O", 0.7437, 0.1321, 0.8829], ["Hf", 0.504, 0.6076, 0.8625], ["Si", 0.5861, 0.3926, 0.6197], ["O", 0.6592, 0.1333, 0.7661], ["O", 0.33, 0.2812, 0.5252], ["Si", 0.8637, 0.8311, 0.5248], ["Hf", 0.6258, 0.1008, 0.9245], ["Hf", 0.5203, 0.5758, 0.6934], ["O", 0.3278, 0.3596, 0.7801], ["Hf", 0.16, 0.3248, 0.5576], ["O", 0.4864, 0.8945, 0.6735], ["O", 0.9363, 0.8985, 0.6702], ["Hf", 0.3545, 0.1388, 0.7242], ["Hf", 0.3403, 0.4266, 0.8337], ["Si", 0.2371, 0.6025, 0.5462], ["O", 0.385, 0.5781, 0.8181], ["O", 0.8606, 0.8872, 0.4788], ["O", 0.5937, 0.4595, 0.5775], ["Hf", 0.0299, 0.662, 0.8379], ["Si", 0.5616, 0.8004, 0.6932], ["O", 0.2188, 0.4717, 0.5479], ["Si", 0.9598, 0.5847, 0.6662], ["Hf", 0.729, 0.0451, 0.5957], ["Hf", 0.5672, 0.1001, 0.8176], ["Hf", 0.0212, 0.4527, 0.7532], ["O", 0.8365, 0.9001, 0.5646], ["Hf", 0.1473, 0.4967, 0.9068], ["O", 0.5848, 0.9436, 0.8283], ["O", 0.3283, 0.3026, 0.7076], ["O", 0.7907, 0.5381, 0.9389], ["Si", 0.0952, 0.8918, 0.93], ["Hf", 0.8538, 0.8006, 0.6185], ["O", 0.0361, 0.5712, 0.7912], ["O", 0.3291, 0.0488, 0.5893], ["Hf", 0.4724, 0.2945, 0.8989], ["O", 0.5157, 0.1472, 0.7064], ["O", 0.8814, 0.1797, 0.7914], ["O", 0.7056, 0.3673, 0.638], ["O", 0.169, 0.9837, 0.9543], ["O", 0.6705, 0.5201, 0.7034], ["O", 0.4228, 0.8689, 0.5924], ["O", 0.5558, 0.2217, 0.5267], ["O", 0.1887, 0.8596, 0.5524], ["Si", 0.6044, 0.8184, 0.8418], ["O", 0.7707, 0.7367, 0.5135], ["Si", 0.6422, 0.1604, 0.7174], ["Hf", 0.7973, 0.9448, 0.6999], ["Si", 0.4739, 0.8592, 0.919], ["O", 0.4525, 0.4029, 0.9504], ["Hf", 0.7653, 0.2709, 0.7786], ["Si", 0.3744, 0.4953, 0.9332], ["O", 0.4771, 0.0209, 0.5121], ["O", 0.4462, 0.8065, 0.9619], ["O", 0.9054, 0.6043, 0.8696], ["Si", 0.2691, 0.8843, 0.8634], ["O", 0.7279, 0.7831, 0.8493], ["O", 0.8997, 0.2858, 0.6704], ["Hf", 0.3741, 0.7277, 0.7821], ["O", 0.2676, 0.4627, 0.6563], ["O", 0.0394, 0.3698, 0.886], ["O", 0.8127, 0.1803, 0.5989], ["Hf", 0.2828, 0.1462, 0.8192], ["O", 0.1413, 0.6308, 0.8788], ["O", 0.1186, 0.1337, 0.5706], ["O", 0.8857, 0.318, 0.9643], ["Hf", 0.7916, 0.4205, 0.6949], ["O", 0.3476, 0.1544, 0.6562], ["O", 0.3005, 0.0004, 0.6993], ["O", 0.899, 0.4847, 0.6415], ["O", 0.0616, 0.0341, 0.7966], ["O", 0.2392, 0.6433, 0.4998], ["O", 0.4293, 0.1214, 0.7859], ["O", 0.7518, 0.9191, 0.6356], ["O", 0.7313, 0.5168, 0.5007], ["Si", 0.8139, 0.4175, 0.5134], ["Hf", 0.8994, 0.4253, 0.921], ["O", 0.5231, 0.1417, 0.8724], ["Si", 0.1182, 0.1021, 0.5237], ["O", 0.9376, 0.436, 0.4964], ["O", 0.3886, 0.6388, 0.6572], ["O", 0.1526, 0.8688, 0.8869], ["Hf", 0.873, 0.3321, 0.6076], ["O", 0.674, 0.8468, 0.7105], ["Hf", 0.3549, 0.3372, 0.647], ["O", 0.4899, 0.3035, 0.6044], ["O", 0.6544, 0.5785, 0.8713], ["O", 0.934, 0.53, 0.7103], ["O", 0.8925, 0.6956, 0.662], ["Hf", 0.7006, 0.5907, 0.5554], ["O", 0.8259, 0.3436, 0.8744], ["O", 0.0232, 0.8055, 0.6039], ["Si", 0.7263, 0.2607, 0.8735], ["O", 0.6442, 0.1326, 0.9867], ["O", 0.2708, 0.6633, 0.7447], ["O", 0.3336, 0.8685, 0.7555], ["O", 0.6323, 0.1128, 0.4669], ["O", 0.6365, 0.2919, 0.9081], ["O", 0.3965, 0.5006, 0.7237], ["O", 0.2734, 0.0044, 0.8429], ["O", 0.1277, 0.6565, 0.5661], ["Hf", 0.037, 0.1791, 0.7745], ["O", 0.2246, 0.1552, 0.762], ["O", 0.5718, 0.6775, 0.5689], ["O", 0.769, 0.0001, 0.9499], ["O", 0.5413, 0.7812, 0.8861], ["O", 0.295, 0.7894, 0.8312], ["Hf", 0.7727, 0.6702, 0.8913], ["O", 0.0186, 0.032, 0.5081], ["O", 0.2443, 0.7918, 0.68], ["O", 0.5039, 0.4433, 0.6538], ["O", 0.3029, 0.4285, 0.8988], ["O", 0.3568, 0.262, 0.8533], ["O", 0.0167, 0.3364, 0.5818], ["O", 0.4788, 0.1877, 0.9461], ["Si", 0.0023, 0.2206, 0.691], ["Si", 0.0854, 0.7796, 0.5613], ["Si", 0.5881, 0.0996, 0.5127], ["O", 0.1767, 0.4378, 0.8407], ["O", 0.9782, 0.1159, 0.7198], ["O", 0.4876, 0.435, 0.8628], ["O", 0.1322, 0.2258, 0.5032], ["Hf", 0.0114, 0.9069, 0.7706], ["Hf", 0.4414, 0.0125, 0.6353], ["O", 0.2514, 0.2837, 0.6041], ["O", 0.3416, 0.6439, 0.5718], ["O", 0.4232, 0.6045, 0.9147], ["O", 0.0515, 0.2999, 0.7268], ["Si", 0.2587, 0.8828, 0.7168], ["O", 0.8637, 0.9232, 0.7524], ["O", 0.0881, 0.6298, 0.6668], ["O", 0.5313, 0.7326, 0.8152], ["O", 0.8912, 0.8841, 0.9936], ["O", 0.8115, 0.7911, 0.9289], ["O", 0.6947, 0.2848, 0.7199], ["Si", 0.3051, 0.4102, 0.7365], ["O", 0.1231, 0.8873, 0.7248], ["O", 0.0809, 0.7808, 0.9565], ["O", 0.0288, 0.4994, 0.9457], ["O", 0.5801, 0.7082, 0.6567], ["O", 0.8109, 0.4322, 0.5626], ["Si", 0.8606, 0.9026, 0.946], ["O", 0.6677, 0.2617, 0.8281], ["O", 0.8001, 0.674, 0.5885], ["O", 0.3634, 0.8573, 0.4883], ["O", 0.9887, 0.7852, 0.5277], ["Si", 0.0883, 0.3395, 0.8418], ["Hf", 0.1986, 0.1167, 0.624], ["Hf", 0.4719, 0.3436, 0.5432], ["O", 0.5539, 0.9611, 0.9245], ["O", 0.7752, 0.2965, 0.5015], ["Hf", 0.4551, 0.7122, 0.6063], ["O", 0.5763, 0.0654, 0.6152], ["O", 0.2401, 0.0542, 0.5104], ["O", 0.678, 0.0423, 0.5399], ["Hf", 0.2489, 0.6067, 0.6886], ["O", 0.6198, 0.6422, 0.9764], ["O", 0.0139, 0.8029, 0.8138], ["O", 0.15, 0.9679, 0.6379]]}, "definitions": "The barrier for holes is the channel's valence edge less the insulator's, and that for electrons is the insulator's conduction edge less the channel's. By our own rule, the glass's valence edge passes over one filled level for every 20 anions, which in oxides usually puts it 0.2 to 0.7 eV under the highest, and with nitrogen can put it further. Its conduction edge passes over up to as many empty levels that are spread over fewer than ten atoms.", "run_times": ["r²SCAN and HSE06 on the channel's crystal in our DFT code (8 atoms): 64 s on 16 vCPUs (AMD EPYC).", "melt, quench and vibrations of the glass with PET-MAD, 6 runs (105 atoms): 1,187 to 1,259 s each on 4 vCPUs (Intel Xeon).", "r²SCAN relaxation of the glass in our DFT code, 6 runs (105 atoms): 178 to 429 s each on 16 vCPUs (AMD EPYC, Intel Xeon).", "levels of the glass in our DFT code, once with HSE06 and twice with dielectric-dependent PBE0, 6 runs (105 atoms): 356 to 573 s each on 16 vCPUs (AMD EPYC, Intel Xeon).", "melt and quench of the insulator on the channel with PET-MAD, 10 runs (259 atoms): 1,084 to 1,282 s each on 16 vCPUs (AMD EPYC).", "r²SCAN relaxation of the stack in our DFT code, 10 runs (259 atoms): 357 to 1,014 s each on 16 vCPUs (AMD EPYC, Intel Xeon)."]}